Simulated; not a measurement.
{"formula": "Ba5V5O14", "space_group": "C2/m", "property": "a calculation that gave no result", "of": {"calculation": "a core-hole calculation", "settings": {"element": "O", "functional": "r2scan+u"}}, "method": {"name": "a core-hole calculation in r²SCAN+U, for the crystal as relaxed in r²SCAN+U (U = 1 eV on V)", "program": "dft"}, "notes": ["The remaining notes are on the crystal's structure and ground state.", "In our tests on oxides, the gap in r²SCAN with a U missed measured ones by 0.5 eV on average, and was about as often too wide as too narrow.", "r²SCAN+U can choose the wrong magnetic order, or give one to a crystal that really has none.", "With a U, an order of the d orbitals can distort a crystal far more than it really does."], "caution": "The crystal's structure or ground state is in some doubt; see the notes after the results.", "structure": {"cell": {"a": 10.06, "b": 5.773, "c": 12.056, "beta": 90.17}, "sites": [["Ba", "2a", 0, 0, 0], ["Ba", "4i", 0.3331, 0, 0.5701], ["Ba", "4i", 0.3337, 0, 0.2395], ["V", "2c", 0, 0, 0.5], ["V", "4i", 0.0019, 0, 0.2873], ["V", "4i", 0.3324, 0, 0.8689], ["O", "4i", 0.1545, 0, 0.3963], ["O", "4i", 0.1696, 0, 0.816], ["O", "4i", 0.3332, 0, 0.0091], ["O", "8j", 0.0761, 0.2268, 0.6016], ["O", "8j", 0.0861, 0.2554, 0.1839]], "relaxed_in": "r²SCAN+U (U = 1 eV on V)", "starting_structure": "a calculated one from the Materials Project"}, "ground_state": {"method": "r²SCAN+U", "program": "dft", "energy_above_hull_meV_per_atom": 3, "magnetic_order": "ferromagnetic", "kind_of_order_is_decided_in_this_method": false}, "notes_on_the_results": {"notes": ["The DFT code gave no binding energy, since with the hole the supercell's moments or occupations changed by more than it allows for a hole.", "The remaining notes are on the crystal's structure and ground state.", "The crystal's structure is within 0.1 Å of space group P-3m1.", "The crystal's relaxation began in space group P-3m1 with 24 atoms in the primitive cell, and didn't keep that symmetry.", "The lowest calculated mixture of competing phases rests on the fitted energy of V, with which that metal's compounds are usually off by 0.1 eV for each of its atoms, and seldom by over 0.3. Alloys and other metal-rich compounds of V are left out in r²SCAN+U, and one of them might lower the mixture.", "The magnetic order is undecided, since the lowest states are too close to rank with confidence."]}, "run_times": {"this_calculation": ["r²SCAN+U single point (24 atoms, 24 k-points, spin-polarised): 13 s on 4 vCPUs (AMD EPYC).", "PBEsol+U DFPT permittivity and Born charges with their ground state (24 atoms, 96 k-points, 256-point k-mesh for the field's response in a reduced basis, spin-polarised): 13 min on 32 vCPUs (AMD EPYC).", "pydefect, image-charge correction: 2 s on 4 vCPUs (Intel Xeon).", "r²SCAN+U ΔSCF core-level binding energy from a ground state and a core-hole run, 3 runs (72 atoms, 8 k-points, spin-polarised): 2.6 to 4.7 min each on 16 vCPUs (AMD EPYC), summing to 10 min.", "r²SCAN+U ΔSCF core-level binding energy from a ground state and a core-hole run, with its final state rejected (72 atoms, 8 k-points, spin-polarised): 5.0 min on 16 vCPUs (AMD EPYC).", "Together these used 11 vCPU-hours."]}}